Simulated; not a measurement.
{"defect": "H in place of O", "place": "10.0 Å from the electrode's outer plane at interface 1, in the monoclinic ZrO₂", "stack": "monoclinic ZrO₂(010) between TiN(001) electrodes with 5.5 more O per nm²", "series": ["H in place of O, in a stack of monoclinic ZrO₂(010) between TiN(001) electrodes with 5.5 more O per nm², by its depth", "Impurities in place of O in the middle of the oxide, in a stack of monoclinic ZrO₂(010) between TiN(001) electrodes with 5.5 more O per nm², by the element", "H in place of O in the middle of the oxide, for monoclinic ZrO₂ between electrodes, by the electrode"], "model": "The clean cell has 300 atoms and an area of 108 Å², with sides of 10.7 and 10.8 Å. It repeats the electrode and the oxide with no vacuum, so it's a shorted capacitor with two interfaces, whose outer planes of metal are 22.0 Å apart. The electrode is 5 atomic planes of rock-salt TiN(001). It's strained by +3.3% and −2.3% in the plane, to fit the oxide, which has r²SCAN's lattice. The oxide has 6 O atoms beyond its formula for each interface. From interface 1 to 2, its planes of 8 cations have 14, 16, 16, 16, 16, 16, 16 and 14 O atoms before, between and after them. The learned potential PET-MAD annealed its faces from 2200 K, with springs that kept the electrode whole and the layers from mixing. r²SCAN took the lowest of 3 such stacks, tried 14 local disturbances on it (none of the last round lowered it by over 0.06 eV), and relaxed its atoms and period. It is one model, and a real interface has many structures.", "method": "Plane-wave PAW DFT, with waves that fade out about a cutoff of 510 eV and end at 561, a shifted 2×2×1 k-mesh and 0.2 eV of Gaussian smearing, extrapolated to none. The meta-GGA r²SCAN and the screened hybrid HSE06 each relaxed all the atoms, and the meta-GGA LAK is a single point on r²SCAN's structures. Each functional's last run had a search for lower electronic states, and a free spin unless a note says otherwise. A hybrid gives the oxide the widest gap of these, and is the least suited to the metal. The learned potential PET-MAD relaxed 13 starts at this site. r²SCAN relaxed 1 of the resulting forms, and then the lowest with its ions moved as for a higher and a lower charge. HSE06 began from r²SCAN's lowest, from any near rival of another charge, and with those moves if a level lay near the Fermi level. Before r²SCAN's lowest form was chosen, another learned potential relaxed 64 distortions of the best so far, which gave no new form to try. The lattice is the clean stack's. Every formation energy includes r²SCAN's step to a 4×4×1 mesh, which is +0.06 eV. The oxide's band edges are its bulk's in the same functional, lined up by the potential at its inner atoms. The cell is neutral, so any charge on the defect comes from the electrodes, whose Fermi level sets it. Every value is for this cell's 9.2 × 10¹³ defects per cm², with no correction to a lone defect. Inside the oxide that density favours smaller charges, lowers a positive defect's levels and raises a negative one's. No value has vibrations or temperature.", "known_errors": "Against 10 measured barriers for electrons, in stacks with stoichiometric interfaces, HSE06 was 1.34 eV off on average (42% of their size), mostly too low. That failed our check, as it did no better between like cases than predicting no change. Against 8 measured barriers for electrons, in stacks with oxidised interfaces, HSE06 was 0.80 eV off on average (25% of their size), mostly too low. That failed our check, as it did no better between like cases than predicting no change. A defect's shift of the barrier had the measured sign in 9 of 9 cases in HSE06, as a median over sites, though 7 of those medians were under 0.1 eV. No formation energy or size of a shift was checked. Where this model's barriers differ from a real gate's, a defect inside the oxide can take another charge there, and its energy differs by about its charge times that. In r²SCAN, doubling the cell's area (at one k-point) lowered the formation energies of charged defects inside the oxide by 0.07 to 0.21 eV in HfO₂ (four cases, averaging 3.5% of their mean size) and by 0.4 to 0.5 eV in SiO₂ (three, 23%). It moved two in amorphous Al₂O₃ by −0.1 and +0.7 eV, the second of which had rebuilt the small cell's glass, and two at an interface by up to 0.06 eV. A harder search, from other random starts, agreed within 0.02 eV in 22 of 23 sampled cases, and lowered one O vacancy in a glass by 1.4 eV (23%). Both used only PET-MAD. Further starts from another learned potential lowered 5 of 50 cases by over 0.1 eV, by a median of 0.4 eV (19%) and up to 4.8, and the method says whether this case had those. No search annealed, so a lower form can still be missed, above all in a glass.", "conventions": "A formation energy exchanges atoms with H₂ molecules and O₂ molecules. Edges and peaks count from the Fermi level, and the near atoms' places from the defect, with z rising through the oxide from interface 1 to 2. The barrier runs from the Fermi level to the oxide's conduction edge, and HSE06's is for its own relaxed stack. The bands' shift fades towards a far electrode because the two are shorted. A peak is one in the density of Kohn–Sham states on the oxide's atoms near the defect, between −5 and +2.8 eV, and isn't a charge transition level. An orbital of both spins that lay wholly on those atoms would count as two states. The defect's charge state counts from the clean site, and is inferred from the count of electrons, the spin and the electrode's gain of Bader electrons, where those agree. Other charge states are given if they were found within 0.7 eV in r²SCAN, or 0.35 in HSE06. The electrode's gain is a tenth to four fifths of the charge, since the oxide's polarisation offsets part of it, and its outer layer can take part.", "the_site_in_the_clean_stack_in_r²SCAN": [{"atom": "O199", "bonds_angstrom": ["Zr 2.04", "Zr 2.07", "Zr 2.16"], "bader_charge": -1.32}], "formation_energy_eV": {"HSE06": 4.53, "LAK": 4.61, "r²SCAN": 4.63}, "inferred_charge_state": {"HSE06": "+1", "LAK": "+1", "r²SCAN": "+1"}, "electron_barrier_of_the_clean_interface_eV": {"HSE06": 1.65, "LAK": 1.42, "r²SCAN": 1.39}, "agreement_of_the_functionals": {"formation_energy": "the same sign in all, with a spread of 0.10 eV, or 2% of its mean size"}, "relaxed_structure": {"HSE06": {"bonds_angstrom": {"H301": {"Zr207": 2.13, "Zr183": 2.18, "Zr203": 2.21}}, "largest_move_of_a_host_atom_angstrom": {"within 5 Å": 0.15, "beyond": 0.05}, "near_atoms_angstrom": {"H301": [0.0, 0.0, 0.0], "Zr207": [-0.11, -1.75, 1.21], "Zr183": [-1.04, 1.19, -1.51], "Zr203": [1.74, 1.14, 0.76], "O189": [0.44, 2.37, -0.39], "O211": [1.56, -0.59, 1.83], "O187": [-2.6, 0.03, -0.66], "O188": [2.62, 0.07, -0.72], "O223": [-1.07, -0.58, 2.54], "O175": [-1.04, -0.54, -2.6], "O192": [1.29, -2.55, -0.4], "O195": [-1.36, -2.57, -0.31], "O219": [0.28, 2.02, 2.29], "O193": [-2.21, 2.53, -0.33], "Zr180": [2.56, -1.65, -1.9], "O171": [0.28, 2.03, -2.95], "O163": [1.58, -0.51, -3.28]}}, "r²SCAN": {"bonds_angstrom": {"H301": {"Zr207": 2.13, "Zr183": 2.17, "Zr203": 2.22}}, "largest_move_of_a_host_atom_angstrom": {"within 5 Å": 0.15, "beyond": 0.05}}}, "electrons": {"HSE06": {"oxide_edges_nearest_the_defect_in_the_clean_stack_eV": {"valence": -3.52, "conduction": 1.68}, "those_edges_as_the_layer_of_defects_shifts_them_eV": {"valence": -3.8, "conduction": 1.41}, "peaks_that_it_adds_in_that_gap": "none found", "bader_electrons_gained_by_the_electrode": 0.38, "bader_charges": {"H301": -0.63, "Zr207": 2.67, "Zr183": 2.69, "Zr203": 2.69}, "their_changes_from_the_clean_stack": {"Zr207": -0.06, "Zr183": -0.04, "Zr203": -0.04}, "spin_on_the_near_atoms_muB": 0.0, "shift_of_the_oxide's_bands_eV_by_distance_from_that_interface": {"4 Å": -0.12, "7 Å": -0.23, "12 Å": -0.27, "15 Å": -0.19, "18 Å": -0.09}}, "LAK": {"oxide_edges_nearest_the_defect_in_the_clean_stack_eV": {"valence": -2.81, "conduction": 1.48}, "those_edges_as_the_layer_of_defects_shifts_them_eV": {"valence": -3.09, "conduction": 1.19}, "peaks_that_it_adds_in_that_gap": "none found", "bader_electrons_gained_by_the_electrode": 0.37, "bader_charges": {"H301": -0.66, "Zr207": 2.66, "Zr183": 2.69, "Zr203": 2.68}, "their_changes_from_the_clean_stack": {"Zr207": -0.06, "Zr183": -0.04, "Zr203": -0.04}, "spin_on_the_near_atoms_muB": 0.0, "shift_of_the_oxide's_bands_eV_by_distance_from_that_interface": {"4 Å": -0.13, "7 Å": -0.25, "12 Å": -0.28, "15 Å": -0.21, "18 Å": -0.1}}, "r²SCAN": {"oxide_edges_nearest_the_defect_in_the_clean_stack_eV": {"valence": -2.71, "conduction": 1.45}, "those_edges_as_the_layer_of_defects_shifts_them_eV": {"valence": -2.99, "conduction": 1.16}, "peaks_that_it_adds_in_that_gap": "none found", "bader_electrons_gained_by_the_electrode": 0.36, "bader_charges": {"H301": -0.63, "Zr207": 2.62, "Zr183": 2.65, "Zr203": 2.64}, "their_changes_from_the_clean_stack": {"Zr207": -0.06, "Zr183": -0.04, "Zr203": -0.04}, "spin_on_the_near_atoms_muB": 0.0, "shift_of_the_oxide's_bands_eV_by_distance_from_that_interface": {"4 Å": -0.13, "7 Å": -0.25, "12 Å": -0.29, "15 Å": -0.21, "18 Å": -0.1}}}, "run_times": ["search of the defect's forms with the learned potential PET-MAD (300 atoms): 139 s on 16 vCPUs (AMD EPYC).", "relaxation with r²SCAN (300 atoms): 106 s on 16 vCPUs (AMD EPYC).", "single point with r²SCAN, 4 runs (300 atoms): 220 to 1,420 s each on 32 vCPUs (AMD EPYC, AMD EPYC 9755).", "relaxation with r²SCAN, 3 runs (300 atoms): 739 to 847 s each on 32 vCPUs (AMD EPYC 9755, Intel Xeon).", "relaxations with a learned potential, and not DFT (300 atoms): 10 s on one shared H100.", "single point with HSE06 (300 atoms): 459 s on one H200.", "relaxation with HSE06 (300 atoms): 44 s on one H200.", "single point with HSE06, 2 runs (300 atoms): 235 to 297 s each on one H100.", "relaxation with HSE06 (300 atoms): 1,161 s on 60 vCPUs (AMD EPYC).", "single point with LAK, 2 runs (300 atoms): 577 to 1,520 s each on 32 vCPUs (AMD EPYC, AMD EPYC 9755)."]}